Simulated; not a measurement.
{"formula": "SrAg2In", "space_group": "P6_3/mmc", "property": "optical response and colour of a metal", "method": {"name": "r²SCAN", "program": "dft", "known_error": "In our tests on 21 metals, its reflectance near 633 nm missed the measured one by 4 percentage points in the median, but by 19 to 28 in copper, TiN and AuAl₂, and in an earlier test by 38 in VN."}, "notes": ["The spectrum is that of independent particles, without local fields or spin–orbit coupling. The free electrons' damping isn't calculated, but taken as 0.1 eV. The transitions between bands are smeared by 0.1 eV, and their lifetimes, which would smooth peaks and dips, are left out.", "A reflectance is a flat surface's at normal incidence, and the colour is that of its mirror reflection in daylight. They and ε are means over polarisations. The film is free-standing and has that mean ε, and the sunlight is AM1.5G. The sphere is far smaller than the wavelength, and a value for a range is a mean over photon energy. The dip is the lowest clear local minimum from 390 to 750 nm, and its place is only rough.", "r²SCAN puts the filled d bands of Ag too high, so any transitions from them begin too low, in a true metal by some tenths of an eV.", "The lowest plasmon is taken as the first energy at which ε₁ rises through zero with an ε₂ under 2, or under 5 if that zero is sharp. The strongest peak of energy loss can lie far higher. Over 8 eV ε₁ often grazes zero, so the plasmon can be many eV wide, and another zero could have counted. Its energy hasn't been tested against measurement."], "structure": {"cell": {"a": 4.8, "c": 10.472}, "sites": [["Sr", "2c", "1/3", "2/3", 0.25], ["Ag", "4f", "1/3", "2/3", 0.5564], ["In", "2a", 0, 0, 0]], "relaxed_in": "r²SCAN", "starting_structure": "a calculated one from the Alexandria database"}, "values": {"unscreened_plasma_energy_of_free_electrons_eV": 5.73, "least_unscreened_plasma_energy_over_polarisations_eV": 4.28, "polarisation_of_plasmon_and_onset": "across c", "lowest_plasmon_eV": 8.66, "interband_onset_eV": null, "reflectance_percent": {"450 nm": 53, "550 nm": 48, "633 nm": 54, "650 nm": 60}, "permittivity_at_633_nm": {"ε1": -4.3, "ε2": 5.8}, "dip_in_reflectance": {"wavelength_nm": 570, "reflectance_percent": 48}, "interband_ε2": {"0.5 eV": 66, "0.75 eV": 33, "1 eV": 17, "1.25 eV": 9.5, "1.5 eV": 5.5, "2 eV": 5.9, "3 eV": 5.0, "5 eV": 4.3}, "plasmonic_quality_−ε1/ε2_at_633_nm": 0.73, "colour_CIELAB": {"L*": 76, "a*": 3, "b*": -3, "C*": 4}, "sunlight_absorbed_by_an_opaque_piece_percent": 32, "daylight_through_a_10_nm_film_percent": 47, "width_of_hyperbolic_range_eV": 0.0, "absorption_of_a_small_sphere_in_water_um2_per_um3": {"400 to 700 nm": 36, "700 to 1350 nm": 5.7}, "mean_interband_ε2_from_800_to_2500_nm": 22}, "ground_state": {"method": "r²SCAN", "program": "dft", "energy_above_hull_meV_per_atom": 55, "magnetic_order": "none"}, "notes_on_the_results": {"notes": ["The free electrons' plasma energy is 5.73 eV (6.3 across c and 4.3 along c). The plasmon is given for light polarised across c, where the crystal conducts best. With the transitions between bands, the lowest plasmon lies at 8.66 eV, where that polarisation's ε₁ rises through zero and ε₂, with the free electrons' part, is 1.2.", "Up to 8 eV, the mean ε₂ of the transitions between bands has local peaks of 7.9 at 2.3 eV and 2.4 at 7.2 eV. For light polarised across c, the ε₂ of the transitions between bands is already over 1 at 0.3 eV, the lowest energy that is looked at, so no onset is given. A clear window, in which it stays under 1 just above the plasmon, is looked for only where the plasmon lies under 5 eV.", "At 633 nm, by axis, ε is −5.8 + 5.7i across c and −1.3 + 6.1i along c. Depending on the polarisation, it reflects 62% across c and 39% along c, a contrast of 22 points by the unrounded values.", "Between 0.5 and 5 eV, a small sphere of it in water absorbs with its most prominent peak at 3.11 eV, where its cross-section for each volume is 74 μm² per μm³ and ε is −3.0 + 3.5i for the polarisation that absorbs most. The sphere's plasmon needs ε₁ near −3.5 and a small ε₂.", "From 3.59 eV to 5.09 eV, ε₁ is negative for one polarisation and positive for another, and that is the widest of several such stretches. But to count as hyperbolic it has to be larger in size than ε₂ in both, and no such range is 0.05 eV wide. Within that stretch it comes nearest at 3.96 eV, where ε is −1.5 + 5.6i across c and 1.0 + 4.7i along c.", "The remaining notes are on the crystal's structure and ground state.", "Another structure of this formula, one from Alexandria in space group Pnma, lies 14 meV per atom below the crystal."]}, "run_times": {"this_property": ["r²SCAN single point with independent-particle optics (8 atoms, 405 k-points, 131 bands, k·p interpolation between the k-points): 78 s on 4 vCPUs (Intel Xeon)."]}}